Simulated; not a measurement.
{"formula": "BaMgO2", "space_group": "P3_121", "property": "elastic stiffness", "method": {"name": "r²SCAN, from the stresses under strains of about 1% with the atoms relaxed, at 0 K", "program": "dft", "known_error": "In our tests of r²SCAN on semiconductors and insulators without moments, the bulk modulus was typically 6% from the measured one (167 crystals), and the shear modulus 4%, mostly too high (57)."}, "notes": ["The constants are the independent ones, in Voigt's notation, with x along a and y in the plane of a and b.", "The first three moduli are a polycrystal's, as Hill's means of Reuss's and Voigt's bounds, and they give the sound speeds and the Debye temperature. The hydrostatic bulk modulus is a single crystal's, in the limit of zero pressure. The minimum conductivity is Cahill's estimate of what vibrations alone would carry in the same solid fully disordered, at high temperature, and isn't the crystal's.", "An elastically stable crystal can still have unstable vibrations.", "The remaining notes are on the crystal's structure and ground state.", "The gap in r²SCAN is typically 20 to 30% too narrow, by our tests."], "values": {"bulk_modulus_GPa": 86.4, "shear_modulus_GPa": 42.7, "young_modulus_GPa": 110, "poisson_ratio": 0.29, "elastically_stable": true, "elastic_constants_GPa": {"C11": 144, "C12": 64.0, "C13": 55.7, "C33": 140, "C44": 45.1, "C14": -3.4}, "density_g_per_cm3": 4.74, "hydrostatic_bulk_modulus_GPa": 86.4, "bulk_modulus_bounds_GPa": [86.4, 86.5], "shear_modulus_bounds_GPa": [42.5, 42.8], "universal_anisotropy_index": 0.04, "bulk_over_shear_modulus": 2.03, "young_moduli_along_x_y_z_GPa": [107, 107, 110], "linear_compressibilities_along_x_y_z_per_TPa": [3.69, 3.69, 4.2], "longitudinal_sound_speed_km_per_s": 5.5, "transverse_sound_speed_km_per_s": 3.0, "mean_sound_speed_km_per_s": 3.35, "debye_temperature_K": 388, "minimum_lattice_thermal_conductivity_W_per_m_K": 0.97}, "structure": {"cell": {"a": 5.901, "c": 6.753}, "sites": [["Ba", "3a", 0.3453, 0, "1/3"], ["Mg", "3b", 0.4248, 0, "5/6"], ["O", "6c", 0.1308, 0.702, 0.9599]], "relaxed_in": "r²SCAN", "starting_structure": "a calculated one from the Materials Project"}, "ground_state": {"method": "r²SCAN", "program": "dft", "energy_above_hull_meV_per_atom": 55, "magnetic_order": "none"}, "run_times": {"this_property": ["r²SCAN relaxation in a fixed cell for the elastic constants, 5 runs (12 atoms, 5×5×5 k-mesh): from 16 s (2 steps) to 93 s (4 steps) on 4 vCPUs, summing to 3.8 min."]}}